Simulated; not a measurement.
{"formula": "Zr2IrZn6", "space_group": "P-3m1", "property": "orbital make-up of the electronic states", "method": {"name": "r²SCAN, with Löwdin's projections of the states", "program": "our DFT code", "known_error": "In our tests on 61 crystals, our DFT code and VASP agreed within 0.05 eV on a centre and 1 point on a share nine times in ten, but another choice of orbitals often changes a share by 10 to 60% of itself, and typically moves a centre by 0.1 eV, or by 0.3 for an early metal's d and 0.7 for a metal's p."}, "notes": ["Our DFT code projects the states on free atoms' orbitals, made orthogonal by Löwdin's method, and our own script averages over energy, so counts and shares are approximate.", "A shell's centre is the mean energy of the middle 80% of its filled states, over all its element's atoms, and its marks are the means around their 10% and 90% points. Its count includes its share of the bonds, so a formally empty shell has one too.", "In our tests against measurement (in arXiv:1505.05245 and arXiv:2007.11150), r²SCAN put the d states of Zn and Cd 1.6 to 3.2 eV too high.", "Energies are from the Fermi level, and states are counted down to −12 eV, or −17 for Zr 4d and Zn 3d. A shell may have gaps between its marks, so its centre is a mean and needn't be a level. Weight in a distant band can pull a mark far out, and the centre too.", "Densities of states are of both spins, and are converged to about 5%, except beside narrow peaks and in dips. Those at the Fermi level are averaged over about 0.1 eV, so beside a steep edge they take in its tail.", "The rest of the states lies in shells that aren't named, such as most elements' outer s, or in no orbital, as between the atoms. Most metals' empty p shells aren't projected on, so their neighbours' counts and shares take in part of that weight.", "These states are calculated without spin–orbit coupling, which would split Ir 5d."], "structure": {"cell": {"a": 5.43, "c": 5.57}, "sites": [["Zr", "2d", "1/3", "2/3", 0.1409], ["Ir", "1a", 0, 0, 0], ["Zn", "6i", 0.1791, 0.8209, 0.6689]], "relaxed_in": "r²SCAN", "starting_structure": "a calculated one from the Alexandria database"}, "values": {"filled_shells": {"Zr 4d": {"electrons_per_atom": 3.5, "centre_eV": -1.93, "lower_mark_eV": -5.9, "upper_mark_eV": -0.3}, "Ir 5d": {"electrons_per_atom": 8.3, "centre_eV": -2.87, "lower_mark_eV": -5.3, "upper_mark_eV": -1.4}, "Zn 3d": {"electrons_per_atom": 9.9, "centre_eV": -7.56, "lower_mark_eV": -8.1, "upper_mark_eV": -7.0}}, "states_at_the_fermi_level_per_eV_per_atom": 0.39, "mean_states_per_eV_per_atom_in_ranges_from_the_fermi_level": {"−1.5 to 0 eV": 0.51, "−0.3 to 0 eV": 0.54, "0 to 0.3 eV": 0.34, "0 to 1.5 eV": 0.49}, "shares_at_the_fermi_level_percent": {"Zr 4d": 48, "Ir 5d": 17, "Zn 3d": 2, "the rest": 33}, "states_at_the_fermi_level_per_eV_per_atom_of_its_element": {"Zr 4d": 0.85, "Ir 5d": 0.59, "Zn 3d": 0.012}}, "ground_state": {"method": "r²SCAN", "program": "our DFT code", "energy_above_hull_meV_per_atom": 93, "magnetic_order": "none"}, "notes_on_the_results": {"notes": ["Within 1.5 eV of the Fermi level the density of states, per eV and atom and averaged over about 0.1 eV, is highest (0.80) at +0.85 eV. It stays above half of that from +0.33 to +1.08 eV. Within 1.5 eV of the Fermi level it is lowest (0.30) at +1.20 eV."]}, "run_times": {"this_property": ["Our DFT code, r²SCAN single point with density of states (9 atoms, 448 k-points, 2,352-point k-mesh for the density of states): 22 s on 16 vCPUs (Intel Xeon)."]}}